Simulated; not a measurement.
{"formula": "Eu(CH3ON)2(HCO2)3", "space_group": "C2", "property": "magnetic ordering temperature, exchange couplings and magnons", "method": {"name": "r²SCAN+U (U = 5.4 eV on Eu) linear response, with a classical Monte Carlo", "program": "The DFT code and UppASD 6.0.2", "known_error": "Our tests had too few crystals with such spins to give its error."}, "notes": ["These values belong to the calculated collinear order, which may well not be the real one, and another order would have others.", "The spins are turned slightly, with all the electrons free to relax, and the energy is mapped on E = −Σ J e·e over pairs of unit vectors, so a positive J favours parallel spins.", "The response is on a k-mesh of 75 points, with 262 empty bands and a smearing of 0.05 eV.", "The Curie–Weiss temperature is much rougher than an ordering temperature, and can have the wrong sign where couplings compete.", "With the same couplings, quantum spins S would have mean-field and Curie–Weiss temperatures (S + 1)/S times as large as these classical ones.", "The model leaves out the spins' dipolar energy, which matters where they order at a few kelvin.", "With a U the couplings and magnons may still be too strong. Classical spins order too low, which can hide that in the temperature.", "The remaining notes are on the crystal's structure and ground state.", "r²SCAN puts Eu's filled 4f levels too high, which narrows the gap of a compound of divalent Eu or closes it, and its volume can be 5% too small. It also binds trivalent Eu too weakly, by about 0.6 eV for each Eu atom beyond its usual error, in our test against measurement.", "Beside the open 4f shell of trivalent Ce, Eu or Yb, the gap in r²SCAN usually opens at the 4f levels, and was 4 to 8 times too narrow in our tests on five oxides.", "r²SCAN can choose the wrong magnetic order, or give one to a crystal that really has none."], "caution": "Some of these results are doubtful; see the notes after them.", "structure": {"cell": {"a": 11.521, "b": 7.176, "c": 6.582, "beta": 108.89}, "sites": [["N", "4c", 0.1499, 0, 0.9699], ["H", "2a", 0, 0.5902, 0], ["H", "4c", 0.0132, 0.9682, 0.6871], ["H", "4c", 0.123, 0.1345, 0.9692], ["H", "4c", 0.1941, 0.1663, 0.3824], ["H", "4c", 0.2172, 0.9455, 0.0975], ["Eu", "2b", 0, 0.5179, 0.5], ["C", "2a", 0, 0.4378, 0], ["C", "4c", 0.0892, 0.8959, 0.8057], ["C", "4c", 0.2435, 0.2309, 0.5386], ["O", "4c", 0.0052, 0.3554, 0.8338], ["O", "4c", 0.1129, 0.7297, 0.7813], ["O", "4c", 0.1453, 0.6953, 0.3754], ["O", "4c", 0.182, 0.3367, 0.6182]], "relaxed_in": "r²SCAN", "starting_structure": "a measured one from the Crystallography Open Database"}, "values": {"curie_temperature_K": null}, "ground_state": {"method": "r²SCAN", "program": "dft", "energy_above_hull_meV_per_atom": 128, "magnetic_order": "ferromagnetic", "kind_of_order_is_decided_in_this_method": false}, "notes_on_the_results": {"notes": ["None of the figures below is given as a value, since its Eu has the moment of the trivalent ion, whose real orbital moment cancels its spin, so that the real crystal may lack the model's spins on Eu.", "In this calculation it is an insulator. Its spins are Eu 6.00 μB, with what they induce around them.", "The chief couplings in meV, each with the first atom's number of such neighbours: Eu–Eu −0.03 (2 at 6.58 Å), −0.04 (4 at 6.79 Å).", "All of one atom's couplings add up to: Eu −0.23 meV. The model fades them out between 7 and 14 Å, and each sum is of the faded ones, though the chief couplings are given whole.", "Cooled in UppASD, the model ends in another collinear order, 0.22 meV per spin below this order. In that state the Eu–Eu pairs at 6.58 Å that are parallel in this order have a mean cosine of −1.00, and the Eu–Eu pairs at 6.79 Å that are parallel in this order have a mean cosine of −1.00.", "In a classical Monte Carlo (UppASD) the cooled state orders at 0.62 K, against 0.86 K in mean field. That state isn't the collinear order that was calculated. Couplings from small turns may not hold so far from the calculated order, so they suggest only that turning some spins would lower it. The Curie–Weiss temperature is −0.87 K for these classical spins.", "In our tests this response put near neighbours' couplings up to about 4 meV too far in favour of the order that it started from. With couplings as weak as these, that can decide whether the order is stable, and raise its temperature and its magnons' energies and speeds.", "The remaining notes are on the crystal's structure and ground state.", "Its Eu has a moment of about 6 μB, which marks it as trivalent, or nearly so. The real trivalent ion has no moment in its ground state, since its orbital moment, which is left out here, cancels its spin. r²SCAN also puts its one empty majority-spin 4f level at or just above the Fermi level, which closes any real gap or makes it far too narrow.", "The magnetic order is undecided, since the lowest states are too close to rank with confidence.", "The gap depends on the order: in r²SCAN and on the same k-points, another state, with opposed spins and no net moment, has a gap that is 0.06 eV wider."]}, "run_times": {"this_property": ["r²SCAN+U single point (25 atoms, 60 k-points, spin-polarised, light settings): 14 s on 16 vCPUs (AMD EPYC).", "r²SCAN+U single point with exchange couplings (25 atoms, 75 k-points, spin-polarised): 5.5 min on 16 vCPUs (AMD EPYC).", "UppASD, classical Heisenberg Monte Carlo temperature scan with the model's ground state (1 spin and 23 couplings per cell, supercells of some thousands of spins): 28 s on 16 vCPUs (AMD EPYC).", "Together these used 99 vCPU-minutes."]}}